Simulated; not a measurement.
{"formula": "Sr3LaMn2Ti2O12", "space_group": "P1", "property": "refractive index and optical absorption", "method": {"name": "r²SCAN+U by independent particles, moved to HSE06's gap, without excitons, local fields, phonons or spin–orbit coupling", "program": "dft", "known_error": "We have no test on magnets, and in our tests on 54 other crystals with direct gaps over 1.2 eV, it missed the refractive index measured below the gap by 3% on average."}, "notes": ["The onsets share the error of HSE06's gap. In our tests on 44 magnetic insulators of 3d metals, HSE06 missed the measured gap, mostly an edge of absorption, by 0.7 eV on average, and was usually too wide.", "The remaining notes are on the crystal's structure and ground state.", "In our tests on oxides, the gap in r²SCAN with a U missed measured ones by 0.5 eV on average, and was about as often too wide as too narrow.", "r²SCAN+U can choose the wrong magnetic order, or give one to a crystal that really has none."], "caution": "Some of these results are doubtful; see the notes after them.", "values": {"refractive_index_at_long_wavelengths": 2.36, "electronic_permittivity": 5.57, "refractive_index_at_589_nm": 2.67, "refractive_index_at_589_nm_by_polarisation": {"at 37° from c": 2.39, "at 49° from a": 2.48, "at 44° from b": 3.08}, "birefringence_at_long_wavelengths": 0.206, "birefringence_at_589_nm": 0.691, "abbe_number": null, "onset_of_direct_absorption_at_1_per_μm_eV": 2.19, "onset_above_band_gap_eV": 0.01, "onset_of_direct_absorption_at_10_per_μm_eV": 2.28, "direct_absorption_at_589_nm_per_μm": 0, "efficiency_of_an_ideal_solar_cell_0.5_μm_thick_by_direct_absorption_percent": 16.3}, "structure": {"cell": {"a": 5.432, "b": 5.53, "c": 9.45, "alpha": 74.76, "beta": 73.45, "gamma": 60.73}, "sites": [["Sr", "1a", 0, 0, 0], ["Sr", "1a", 0.2491, 0.2543, 0.2511], ["Sr", "1a", 0.7498, 0.7519, 0.7455], ["La", "1a", 0.4994, 0.5058, 0.4966], ["Mn", "1a", 0.1235, 0.1271, 0.6229], ["Mn", "1a", 0.8724, 0.8827, 0.3745], ["Ti", "1a", 0.3743, 0.3755, 0.871], ["Ti", "1a", 0.6243, 0.6287, 0.1221], ["O", "1a", 0.014, 0.5139, 0.014], ["O", "1a", 0.0572, 0.9756, 0.4846], ["O", "1a", 0.2043, 0.2622, 0.7608], ["O", "1a", 0.2313, 0.7418, 0.2407], ["O", "1a", 0.2707, 0.7248, 0.7478], ["O", "1a", 0.5017, 0.9928, 0.9986], ["O", "1a", 0.5138, 0.0403, 0.5105], ["O", "1a", 0.5438, 0.477, 0.9903], ["O", "1a", 0.7013, 0.7793, 0.2677], ["O", "1a", 0.7381, 0.23, 0.7297], ["O", "1a", 0.749, 0.2656, 0.2568], ["O", "1a", 0.9784, 0.5251, 0.4941]], "relaxed_in": "r²SCAN+U (U = 1.7 eV on Mn and 1.4 eV on Ti)", "starting_structure": "a calculated one from the Materials Project"}, "ground_state": {"method": "r²SCAN+U", "program": "dft", "energy_above_hull_meV_per_atom": 10, "magnetic_order": "antiferromagnetic"}, "notes_on_the_results": {"notes": ["Every transition is moved up by 1.10 eV, which makes the least direct gap 2.18 eV, as in HSE06. That is also its band gap.", "The transition across r²SCAN+U's least direct gap is weak: its Kane energy 2|p|²/m is 0.11 eV, as a mean over polarisations. No transition at that point up to 3.0 eV higher has a mean Kane energy of 1 eV. But absorption is strong just above that gap, so the transition across the least direct gap doesn't describe the edge.", "Some polarisation reaches 1 per μm at 2.18 eV, and each has done so by 2.87 eV. But they don't all reach it at once until 3.36 eV.", "Up to 9 eV, the mean ε₂, smoothed by 0.1 eV, has peaks of 1.6 at 2.3 eV, 4.9 at 2.9 eV, 2.4 at 3.7 eV and 6.8 at 5.9 eV.", "The mean index rises by 0.0143 from 656 to 486 nm, for an Abbe number of 117.0, which doesn't count, since the crystal absorbs at or near those wavelengths.", "Sunlight (AM1.5G) offers 11.0 mA/cm² above the band gap of 2.18 eV, of which a film 500 nm thick on a mirror, with no reflection at its front, absorbs 9.5. With only the radiative loss of a perfect absorber with that gap, a film's efficiency would be 16.3%. That is as uncertain as the absorption near the edge.", "The shift exceeds the gap that it corrects, so the strength of the absorption near the edge is uncertain. Where that absorption is strong, the index is uncertain too, even at long wavelengths. In a magnet one shift for all transitions is crude, and those within an ion's own shell, which colour many such crystals, are missing. r²SCAN+U misplaces the f levels of La, so the transitions from or to them are unreliable.", "The remaining notes are on the crystal's structure and ground state.", "The crystal's relaxation began in space group Cm with 20 atoms in the primitive cell, and didn't keep that symmetry.", "The pattern of the opposed spins is in doubt, since the order that was lowest in rougher runs seems to lack a change of structure by which the ground state gained."]}, "run_times": {"this_property": ["HSE06 single point with band energies (40 atoms, 16 k-points, bands at 4 k-points, spin-polarised): 2.1 min on 16 vCPUs (AMD EPYC).", "r²SCAN+U single point with independent-particle optics (40 atoms, 96 k-points, 368 bands, k·p interpolation between the k-points, spin-polarised): 11 min on 16 vCPUs (AMD EPYC).", "r²SCAN+U single point with independent-particle optics (40 atoms, 96 k-points, 1 k-point for the optics, 144 empty bands, spin-polarised): 6.1 min on 16 vCPUs (AMD EPYC).", "Together these used 5.0 vCPU-hours."]}}